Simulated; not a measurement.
{"formula": "Li2PdO2", "space_group": "Immm", "property": "elastic stiffness", "method": {"name": "r²SCAN, from the stresses under strains of about 1% with the atoms relaxed, at 0 K", "program": "dft", "known_error": "In our tests of r²SCAN on semiconductors and insulators without moments, the bulk modulus was typically 6% from the measured one (167 crystals), and the shear modulus 4%, mostly too high (57)."}, "notes": ["The constants are the independent ones, in Voigt's notation, with x along a and y in the plane of a and b.", "The first three moduli are a polycrystal's, as Hill's means of Reuss's and Voigt's bounds, and they give the sound speeds and the Debye temperature. The hydrostatic bulk modulus is a single crystal's, in the limit of zero pressure. The minimum conductivity is Cahill's estimate of what vibrations alone would carry in the same solid fully disordered, at high temperature, and isn't the crystal's.", "An elastically stable crystal can still have unstable vibrations.", "The remaining notes are on the crystal's structure and ground state.", "In our tests on compounds of Rh, Ir, Pd, Pt or Au with oxygen or a halogen, the gap in r²SCAN was typically 30 to 50% narrower than HSE06's, which may itself be too wide."], "values": {"bulk_modulus_GPa": 102, "shear_modulus_GPa": 48.6, "young_modulus_GPa": 126, "poisson_ratio": 0.29, "elastically_stable": true, "elastic_constants_GPa": {"C11": 264, "C12": 43.8, "C13": 88.5, "C22": 146, "C23": 56.9, "C33": 164, "C44": 20.7, "C55": 89.9, "C66": 39.0}, "density_g_per_cm3": 4.91, "hydrostatic_bulk_modulus_GPa": 98.0, "bulk_modulus_bounds_GPa": [98.0, 106], "shear_modulus_bounds_GPa": [41.6, 55.6], "universal_anisotropy_index": 1.8, "bulk_over_shear_modulus": 2.1, "young_moduli_along_x_y_z_GPa": [215, 125, 121], "linear_compressibilities_along_x_y_z_per_TPa": [1.83, 5.0, 3.38], "longitudinal_sound_speed_km_per_s": 5.83, "transverse_sound_speed_km_per_s": 3.15, "mean_sound_speed_km_per_s": 3.51, "debye_temperature_K": 480, "minimum_lattice_thermal_conductivity_W_per_m_K": 1.4}, "measured": ["Measured: density 4.85 g/cm³ (Li2CuO2 type, single crystal, X-ray density, single-crystal X-ray diffraction)."], "structure": {"cell": {"a": 2.991, "b": 3.743, "c": 9.203}, "sites": [["Li", "4i", 0, 0, 0.2992], ["Pd", "2a", 0, 0, 0], ["O", "4j", 0.5, 0, 0.1509]], "relaxed_in": "r²SCAN", "starting_structure": "a measured one from the Crystallography Open Database"}, "ground_state": {"method": "r²SCAN", "program": "dft", "energy_above_hull_meV_per_atom": 0, "magnetic_order": "none"}, "run_times": {"this_property": ["r²SCAN relaxation in a fixed cell for the elastic constants, 6 runs (5 atoms, 320 k-points): from 10 s (3 steps) to 12 s (4 steps) on 4 vCPUs (AMD EPYC), summing to 68 s."]}}